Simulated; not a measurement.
{"formula": "DyNiGa", "space_group": "Pnma", "property": "Bader charges", "method": {"name": "r²SCAN, with Bader's analysis of the density", "program": "our DFT code", "known_error": "In our tests on ten compounds of lanthanides with 4f in the core, our DFT code's charge on the lanthanide was 0.03 to 0.08 e higher than VASP's, and no other element's differed by more."}, "notes": ["A Bader charge is not an oxidation state: in a salt it's usually smaller, and in an alloy it also counts how the atoms share the space.", "Our own script averages the atoms' charges, and gives any maximum of the density on a bond between two like atoms of a non-metal or metalloid to those atoms.", "Electrons between the atoms, as in an electride, count as an atom's unless the density has a maximum there.", "The remaining notes are on the crystal's structure and ground state.", "Dy is calculated as trivalent, with its 4f electrons held in the core, so their moment and levels are left out. Its PAW file is pslibrary's, regenerated with an added f projector that was set by agreement with VASP."], "caution": "The crystal's structure or ground state is in some doubt; see the notes after the results.", "values": {"mean_charges_e": {"Dy": 1.48, "Ni": -0.96, "Ga": -0.52}, "mean_basin_volumes_Å3": {"Dy": 16.6, "Ni": 17.8, "Ga": 18.4}}, "structure": {"cell": {"a": 6.834, "b": 4.275, "c": 7.219}, "sites": [["Dy", "4c", 0.0193, 0.25, 0.1963], ["Ni", "4c", 0.2938, 0.25, 0.9075], ["Ga", "4c", 0.1771, 0.25, 0.5798]], "relaxed_in": "r²SCAN", "starting_structure": "a calculated one from the Materials Project"}, "ground_state": {"method": "r²SCAN", "program": "our DFT code", "energy_above_hull_meV_per_atom": 0, "magnetic_order_without_4f_moments": "none"}, "notes_on_the_results": {"notes": ["The remaining notes are on the crystal's structure and ground state.", "Learned potentials relaxed some other structures of this formula and put them higher, and DFT didn't calculate them, so one may still be lower."]}, "run_times": {"this_property": ["Our DFT code, r²SCAN single point with Bader charges (12 atoms, 400 k-points): 58 s on 4 vCPUs (AMD EPYC)."]}}